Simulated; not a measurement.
{"formula": "Cu3SbSe4", "space_group": "I-42m", "property": "relaxed structure and ground state", "method": {"name": "rVV10", "program": "VASP 6.6.1", "in_general": "The crystal is relaxed with density functional theory in VASP, a plane-wave PAW code, using rVV10, a nonlocal van der Waals functional, with spin. DFT starts from a learned potential's guess (PET-MAD or PET-OMat) where that lies near the starting structure, and from the starting structure too where the guess goes far. A few collinear magnetic orders are tried wherever a moment survives, and the relaxation keeps the starting symmetry unless such an order lowers it. All this is at 0 K, for perfectly ordered crystals, without zero-point energy, spin–orbit coupling or a Hubbard U. VASP gives the energies, forces and stresses, and our own optimiser moves the atoms and the cell, with the stress corrected for the finite cutoff."}, "values": {"volume_Å3_per_atom": 23.92, "density_g_per_cm3": 5.45, "formation_energy_eV_per_atom": -0.151, "band_gap_eV": 0.0, "magnetic_order": "none"}, "structure": {"cell": {"a": 5.765, "c": 11.513}, "sites": [["Cu", "2a", 0, 0, 0], ["Cu", "4d", 0, 0.5, 0.25], ["Sb", "2b", 0, 0, 0.5], ["Se", "8i", 0.2306, 0.2306, 0.1349]], "relaxed_in": "rVV10", "starting_structure": "a measured one from the Crystallography Open Database", "before_relaxation": {"space_group": "I-42m", "cell": {"a": 5.661, "c": 11.28}, "sites": [["Cu", "2a", 0, 0, 0], ["Cu", "4d", 0, 0.5, 0.25], ["Sb", "2b", 0, 0, 0.5], ["Se", "8i", 0.2421, 0.2421, 0.1313]]}}, "measured": ["Measured at an unlisted temperature: a = 5.661 Å and c = 11.280 Å (Zeitschrift für Kristallographie 209, 685, 1994; COD 8104120). The relaxed volume is 5.8% larger. In the measured cell, the relaxed fractional coordinates put every atom within 0.11 Å of its measured place."], "notes_on_the_results": {"notes": ["Relaxed Cu₃SbSe₄: space group I-42m, 8 atoms in the primitive cell, 23.92 Å³ per atom, 5.45 g/cm³", "Neighbours: Cu1 has 4 Se at 2.44 Å [CuSe₄ tetrahedron, angles 101 to 114°]. Cu2 has 4 Se at 2.44 Å [CuSe₄ tetrahedron, angles 107 to 114°]. Sb has 4 Se at 2.69 Å [SbSe₄ tetrahedron]. Se has 3 Cu at 2.44 Å and 1 Sb at 2.69 Å.", "Formation energy: −0.151 eV per atom, from fcc Cu (space group Fm-3m), rhombohedral Sb (space group R-3m) and trigonal Se (space group P3_121).", "Magnetism: no moments. No lower state came from starting with parallel spins.", "Band gap (rVV10): none, so it is a metal. The density of states at the Fermi level, averaged over about 0.1 eV, is 0.41 per eV per atom."]}, "run_times": {"this_calculation": ["VASP, rVV10 single point, 4 runs (8 atoms): from 30 s (32 k-points, spin-polarised, light settings) to 64 s (245 k-points) on 16 vCPUs, summing to 3.3 min.", "The learned potential PET-OMat, finite-difference Hessian to precondition DFT's relaxation (8 atoms): 7 s on 4 vCPUs (Intel Xeon).", "VASP, rVV10 relaxation (8 atoms, 147 k-points, 4 steps): 2.5 min on 16 vCPUs (Intel Xeon).", "VASP, rVV10 single point with band energies (8 atoms, 245 k-points, bands at 70 k-points): 2.8 min on 16 vCPUs (AMD EPYC).", "Together these used 2.3 vCPU-hours."]}}